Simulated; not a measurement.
{"material": "amorphous Y₀.₇Zr₀.₃O₁.₆₅ on 4H-SiC", "family": "amorphous insulators on GaN and silicon carbide", "design": {"channel": "4H-SiC", "host": "Y", "guest": "Zr", "share": 0.3, "nitrogen": 0}, "what": "one periodic stack of partly crystallised Y₀.₇Zr₀.₃O₁.₆₅ and 4H-SiC(0001), with two interfaces", "formula": "Y24Zr10C120H24O68Si120", "method": "Quenched from the melt with the learned potential PET-MAD, and partly relaxed in r²SCAN with the channel's inner planes held. The barriers use this stack's line-up, HSE06 edges for the channel, and dielectric-dependent PBE0 edges for the vibrating glass. The channel is two mirrored halves, whose backs are capped with hydrogen and face each other across a gap.", "check_against_measurements": {"summary": "Barriers for holes were compared with 18 photoemission values from three groups, mostly of simple oxides on GaN. A change of insulator within one group's values was 0.63 eV off, against 1.03 eV for predicting no change, but among the metal oxides alone it was hardly better than predicting no change. Barriers for electrons failed the same check (1.6 eV off, no better than no change), and oxynitrides, the interface's own dipole and the other properties are unchecked.", "properties": {"barrier for holes": {"bar": "missed, with an error in a change of 0.63 eV, where 0.5 was allowed and predicting no change gives 1.03", "least_change_taken_as_resolved": "0.65 eV"}}, "failed": {"barrier for electrons": "an error in a change of 1.63 eV, against a bar of 0.50 and 1.60 for predicting no change"}}, "known_limit": "Against 12 measured cases on GaN and SiC, ten of this method's conduction edges were within about 0.8 eV, as often high as low. MgO's was about 3 eV too low, and that of an oxide of Al and Ti 1.5 eV too high. So a change in the barrier for electrons between insulators was no better than predicting none.", "caveats": ["By our own rule, a cell is partly crystallised if its cations' strongest Bragg peak is over half a perfect crystal's. Glassy ones have 0.15 to 0.4 of it, and some lie between.", "The hybrid's gaps of these glasses can miss those of real films by about 2 eV either way. Silica's is 9.9 eV against a measured 8.9 (Afanas'ev and Stesmans, 2000), and MgO's barriers on GaN are 2.3 eV for holes and 0.1 for electrons, against a measured 1.2 and 2.8 (Supardan and colleagues, 2019)."], "caution": "Some of these results are doubtful; see the notes after them.", "quench_ps": 13.8, "partly_crystallised": true, "strongest_bragg_peak_of_the_cations": 0.532, "barriers_ev": {"electrons": 0.729, "holes": 2.162}, "r2scan_gap_at_one_k_point_ev": 1.921, "largest_force_left_ev_angstrom": 0.057, "structure_from_learned_potential": {"lattice_angstrom": [[9.228, 5.328, 0.0], [-9.228, 5.328, 0.0], [0.0, 0.0, 44.925]], "sites_fractional": [["Si", 0.9959, 0.4999, 0.6098], ["Si", 0.1667, 0.8341, 0.6113], ["Si", 0.0018, 0.0021, 0.6106], ["Si", 0.1661, 0.3327, 0.6092], ["Si", 0.3288, 0.6637, 0.6083], ["Si", 0.3331, 0.1662, 0.61], ["Si", 0.4983, 0.5006, 0.6104], ["Si", 0.6665, 0.8338, 0.6083], ["Si", 0.4987, 0.9958, 0.6095], ["Si", 0.6607, 0.3285, 0.612], ["Si", 0.828, 0.6663, 0.6113], ["Si", 0.8325, 0.1665, 0.611], ["C", 0.1629, 0.6662, 0.5959], ["C", 0.3329, 0.9994, 0.5963], ["C", 0.1669, 0.1664, 0.5959], ["C", 0.3321, 0.4986, 0.5956], ["C", 0.4978, 0.8304, 0.5952], ["C", 0.4989, 0.3335, 0.5967], ["C", 0.6647, 0.666, 0.5958], ["C", 0.8348, 0.0017, 0.5962], ["C", 0.6654, 0.1655, 0.5967], ["C", 0.8278, 0.498, 0.5974], ["C", 0.9979, 0.8326, 0.5973], ["C", 0.9984, 0.3335, 0.5964], ["Si", 0.1657, 0.6667, 0.5539], ["Si", 0.3331, 0.9998, 0.5542], ["Si", 0.1667, 0.1664, 0.5539], ["Si", 0.3333, 0.4996, 0.5537], ["Si", 0.4996, 0.8329, 0.5535], ["Si", 0.5001, 0.3334, 0.5544], ["Si", 0.6665, 0.6663, 0.5539], ["Si", 0.8339, 0.0007, 0.5541], ["Si", 0.6666, 0.1668, 0.5544], ["Si", 0.8319, 0.4995, 0.5546], ["Si", 0.9995, 0.8331, 0.5546], ["Si", 0.9995, 0.3333, 0.5541], ["C", 0.1667, 0.5, 0.5401], ["C", 0.3333, 0.8333, 0.5401], ["C", 0.1667, 1.0, 0.5401], ["C", 0.3333, 0.3333, 0.5401], ["C", 0.5, 0.6667, 0.5401], ["C", 0.5, 0.1667, 0.5401], ["C", 0.6667, 0.5, 0.5401], ["C", 0.8333, 0.8333, 0.5401], ["C", 0.6667, 1.0, 0.5401], ["C", 0.8333, 0.3333, 0.5401], ["C", 0.0, 0.6667, 0.5401], ["C", 0.0, 0.1667, 0.5401], ["Si", 0.1667, 0.5, 0.4979], ["Si", 0.3333, 0.8333, 0.4979], ["Si", 0.1667, 1.0, 0.4979], ["Si", 0.3333, 0.3333, 0.4979], ["Si", 0.5, 0.6667, 0.4979], ["Si", 0.5, 0.1667, 0.4979], ["Si", 0.6667, 0.5, 0.4979], ["Si", 0.8333, 0.8333, 0.4979], ["Si", 0.6667, 1.0, 0.4979], ["Si", 0.8333, 0.3333, 0.4979], ["Si", 0.0, 0.6667, 0.4979], ["Si", 0.0, 0.1667, 0.4979], ["C", 0.1667, 0.6667, 0.4839], ["C", 0.3333, 0.0, 0.4839], ["C", 0.1667, 0.1667, 0.4839], ["C", 0.3333, 0.5, 0.4839], ["C", 0.5, 0.8333, 0.4839], ["C", 0.5, 0.3333, 0.4839], ["C", 0.6667, 0.6667, 0.4839], ["C", 0.8333, 0.0, 0.4839], ["C", 0.6667, 0.1667, 0.4839], ["C", 0.8333, 0.5, 0.4839], ["C", 0.0, 0.8333, 0.4839], ["C", 0.0, 0.3333, 0.4839], ["Si", 0.1667, 0.6667, 0.4419], ["Si", 0.3333, 0.0, 0.4419], ["Si", 0.1667, 0.1667, 0.4419], ["Si", 0.3333, 0.5, 0.4419], ["Si", 0.5, 0.8333, 0.4419], ["Si", 0.5, 0.3333, 0.4419], ["Si", 0.6667, 0.6667, 0.4419], ["Si", 0.8333, 0.0, 0.4419], ["Si", 0.6667, 0.1667, 0.4419], ["Si", 0.8333, 0.5, 0.4419], ["Si", 0.0, 0.8333, 0.4419], ["Si", 0.0, 0.3333, 0.4419], ["C", 1.0, 0.5, 0.428], ["C", 0.1667, 0.8333, 0.428], ["C", 0.0, 0.0, 0.428], ["C", 0.1667, 0.3333, 0.428], ["C", 0.3333, 0.6667, 0.428], ["C", 0.3333, 0.1667, 0.428], ["C", 0.5, 0.5, 0.428], ["C", 0.6667, 0.8333, 0.428], ["C", 0.5, 1.0, 0.428], ["C", 0.6667, 0.3333, 0.428], ["C", 0.8333, 0.6667, 0.428], ["C", 0.8333, 0.1667, 0.428], ["Si", 1.0, 0.5, 0.3858], ["Si", 0.1667, 0.8333, 0.3858], ["Si", 0.0, 0.0, 0.3858], ["Si", 0.1667, 0.3333, 0.3858], ["Si", 0.3333, 0.6667, 0.3858], ["Si", 0.3333, 0.1667, 0.3858], ["Si", 0.5, 0.5, 0.3858], ["Si", 0.6667, 0.8333, 0.3858], ["Si", 0.5, 1.0, 0.3858], ["Si", 0.6667, 0.3333, 0.3858], ["Si", 0.8333, 0.6667, 0.3858], ["Si", 0.8333, 0.1667, 0.3858], ["C", 0.1667, 0.6667, 0.3718], ["C", 0.3333, 0.0, 0.3718], ["C", 0.1667, 0.1667, 0.3718], ["C", 0.3333, 0.5, 0.3718], ["C", 0.5, 0.8333, 0.3718], ["C", 0.5, 0.3333, 0.3718], ["C", 0.6667, 0.6667, 0.3718], ["C", 0.8333, 0.0, 0.3718], ["C", 0.6667, 0.1667, 0.3718], ["C", 0.8333, 0.5, 0.3718], ["C", 0.0, 0.8333, 0.3718], ["C", 0.0, 0.3333, 0.3718], ["H", 0.1667, 0.6667, 0.348], ["H", 0.3333, 0.0, 0.348], ["H", 0.1667, 0.1667, 0.348], ["H", 0.3333, 0.5, 0.348], ["H", 0.5, 0.8333, 0.348], ["H", 0.5, 0.3333, 0.348], ["H", 0.6667, 0.6667, 0.348], ["H", 0.8333, 0.0, 0.348], ["H", 0.6667, 0.1667, 0.348], ["H", 0.8333, 0.5, 0.348], ["H", 0.0, 0.8333, 0.348], ["H", 0.0, 0.3333, 0.348], ["Si", 0.998, 0.4986, 0.9977], ["Si", 0.1676, 0.8346, 0.0077], ["Si", 0.0048, 0.0067, 0.0002], ["Si", 0.1696, 0.3427, 0.9974], ["Si", 0.3411, 0.6703, 0.9991], ["Si", 0.3341, 0.1744, 0.0002], ["Si", 0.5039, 0.5032, 0.9994], ["Si", 0.6759, 0.833, 0.0016], ["Si", 0.5028, 0.998, 0.0002], ["Si", 0.6633, 0.33, 0.9985], ["Si", 0.8339, 0.6655, 0.999], ["Si", 0.8332, 0.1639, 0.999], ["C", 0.1683, 0.6663, 0.0125], ["C", 0.3356, 0.0032, 0.0133], ["C", 0.1685, 0.174, 0.0134], ["C", 0.3356, 0.5034, 0.0136], ["C", 0.5051, 0.8343, 0.014], ["C", 0.502, 0.335, 0.0141], ["C", 0.6707, 0.6657, 0.0148], ["C", 0.8379, 0.0025, 0.0147], ["C", 0.6665, 0.1658, 0.0136], ["C", 0.8328, 0.4983, 0.0124], ["C", 0.0007, 0.835, 0.0141], ["C", 0.0004, 0.3349, 0.0126], ["Si", 0.1666, 0.6653, 0.0563], ["Si", 0.3344, 0.0015, 0.0567], ["Si", 0.1669, 0.1692, 0.0556], ["Si", 0.3337, 0.5003, 0.0556], ["Si", 0.5013, 0.8333, 0.0561], ["Si", 0.5007, 0.3342, 0.0559], ["Si", 0.6671, 0.6658, 0.0562], ["Si", 0.8343, 0.0011, 0.0562], ["Si", 0.667, 0.1667, 0.0557], ["Si", 0.8324, 0.4988, 0.0552], ["Si", 0.9992, 0.8335, 0.0568], ["Si", 0.9999, 0.3334, 0.0552], ["C", 0.1667, 0.5, 0.0699], ["C", 0.3333, 0.8333, 0.0699], ["C", 0.1667, 1.0, 0.0699], ["C", 0.3333, 0.3333, 0.0699], ["C", 0.5, 0.6667, 0.0699], ["C", 0.5, 0.1667, 0.0699], ["C", 0.6667, 0.5, 0.0699], ["C", 0.8333, 0.8333, 0.0699], ["C", 0.6667, 1.0, 0.0699], ["C", 0.8333, 0.3333, 0.0699], ["C", 0.0, 0.6667, 0.0699], ["C", 0.0, 0.1667, 0.0699], ["Si", 0.1667, 0.5, 0.1121], ["Si", 0.3333, 0.8333, 0.1121], ["Si", 0.1667, 1.0, 0.1121], ["Si", 0.3333, 0.3333, 0.1121], ["Si", 0.5, 0.6667, 0.1121], ["Si", 0.5, 0.1667, 0.1121], ["Si", 0.6667, 0.5, 0.1121], ["Si", 0.8333, 0.8333, 0.1121], ["Si", 0.6667, 1.0, 0.1121], ["Si", 0.8333, 0.3333, 0.1121], ["Si", 0.0, 0.6667, 0.1121], ["Si", 0.0, 0.1667, 0.1121], ["C", 0.1667, 0.6667, 0.1261], ["C", 0.3333, 0.0, 0.1261], ["C", 0.1667, 0.1667, 0.1261], ["C", 0.3333, 0.5, 0.1261], ["C", 0.5, 0.8333, 0.1261], ["C", 0.5, 0.3333, 0.1261], ["C", 0.6667, 0.6667, 0.1261], ["C", 0.8333, 0.0, 0.1261], ["C", 0.6667, 0.1667, 0.1261], ["C", 0.8333, 0.5, 0.1261], ["C", 0.0, 0.8333, 0.1261], ["C", 0.0, 0.3333, 0.1261], ["Si", 0.1667, 0.6667, 0.1682], ["Si", 0.3333, 0.0, 0.1682], ["Si", 0.1667, 0.1667, 0.1682], ["Si", 0.3333, 0.5, 0.1682], ["Si", 0.5, 0.8333, 0.1682], ["Si", 0.5, 0.3333, 0.1682], ["Si", 0.6667, 0.6667, 0.1682], ["Si", 0.8333, 0.0, 0.1682], ["Si", 0.6667, 0.1667, 0.1682], ["Si", 0.8333, 0.5, 0.1682], ["Si", 0.0, 0.8333, 0.1682], ["Si", 0.0, 0.3333, 0.1682], ["C", 1.0, 0.5, 0.182], ["C", 0.1667, 0.8333, 0.182], ["C", 0.0, 0.0, 0.182], ["C", 0.1667, 0.3333, 0.182], ["C", 0.3333, 0.6667, 0.182], ["C", 0.3333, 0.1667, 0.182], ["C", 0.5, 0.5, 0.182], ["C", 0.6667, 0.8333, 0.182], ["C", 0.5, 1.0, 0.182], ["C", 0.6667, 0.3333, 0.182], ["C", 0.8333, 0.6667, 0.182], ["C", 0.8333, 0.1667, 0.182], ["Si", 1.0, 0.5, 0.2242], ["Si", 0.1667, 0.8333, 0.2242], ["Si", 0.0, 0.0, 0.2242], ["Si", 0.1667, 0.3333, 0.2242], ["Si", 0.3333, 0.6667, 0.2242], ["Si", 0.3333, 0.1667, 0.2242], ["Si", 0.5, 0.5, 0.2242], ["Si", 0.6667, 0.8333, 0.2242], ["Si", 0.5, 1.0, 0.2242], ["Si", 0.6667, 0.3333, 0.2242], ["Si", 0.8333, 0.6667, 0.2242], ["Si", 0.8333, 0.1667, 0.2242], ["C", 0.1667, 0.6667, 0.2382], ["C", 0.3333, 0.0, 0.2382], ["C", 0.1667, 0.1667, 0.2382], ["C", 0.3333, 0.5, 0.2382], ["C", 0.5, 0.8333, 0.2382], ["C", 0.5, 0.3333, 0.2382], ["C", 0.6667, 0.6667, 0.2382], ["C", 0.8333, 0.0, 0.2382], ["C", 0.6667, 0.1667, 0.2382], ["C", 0.8333, 0.5, 0.2382], ["C", 0.0, 0.8333, 0.2382], ["C", 0.0, 0.3333, 0.2382], ["H", 0.1667, 0.6667, 0.262], ["H", 0.3333, 0.0, 0.262], ["H", 0.1667, 0.1667, 0.262], ["H", 0.3333, 0.5, 0.262], ["H", 0.5, 0.8333, 0.262], ["H", 0.5, 0.3333, 0.262], ["H", 0.6667, 0.6667, 0.262], ["H", 0.8333, 0.0, 0.262], ["H", 0.6667, 0.1667, 0.262], ["H", 0.8333, 0.5, 0.262], ["H", 0.0, 0.8333, 0.262], ["H", 0.0, 0.3333, 0.262], ["O", 0.3446, 0.1892, 0.9045], ["O", 0.5049, 0.5042, 0.9639], ["O", 0.0855, 0.3831, 0.8297], ["O", 0.0102, 0.0309, 0.7113], ["Zr", 0.9782, 0.206, 0.7421], ["O", 0.2482, 0.438, 0.8949], ["O", 0.6941, 0.8297, 0.9659], ["Y", 0.8352, 0.9874, 0.6768], ["O", 0.4635, 0.5468, 0.7727], ["O", 0.9979, 0.4984, 0.7038], ["Zr", 0.4463, 0.6192, 0.8722], ["O", 0.4979, 0.9817, 0.6458], ["O", 0.9137, 0.5915, 0.7986], ["O", 0.1694, 0.334, 0.6457], ["Zr", 0.6464, 0.4857, 0.8052], ["O", 0.2322, 0.2435, 0.8495], ["O", 0.9602, 0.9034, 0.842], ["Y", 0.1647, 0.4924, 0.676], ["O", 0.0174, 0.098, 0.8899], ["O", 0.0309, 0.8522, 0.9068], ["O", 0.1365, 0.8, 0.719], ["Y", 0.647, 0.0766, 0.7457], ["O", 0.6177, 0.8096, 0.8544], ["O", 0.5175, 0.5067, 0.8954], ["O", 0.8376, 0.13, 0.856], ["O", 0.1412, 0.0, 0.7814], ["O", 0.6481, 0.3124, 0.6489], ["O", 0.4397, 0.2837, 0.7953], ["O", 0.3402, 0.6315, 0.8315], ["O", 0.5016, 0.5057, 0.8345], ["Y", 0.8965, 0.528, 0.7471], ["O", 0.4642, 0.4496, 0.7133], ["O", 0.9272, 0.7817, 0.7543], ["O", 0.736, 0.7211, 0.7996], ["O", 0.6697, 0.763, 0.7003], ["Y", 0.4755, 0.2803, 0.7448], ["O", 0.334, 0.1659, 0.6467], ["O", 0.8711, 0.3029, 0.7561], ["O", 0.8173, 0.664, 0.6483], ["Zr", 0.1188, 0.961, 0.7375], ["Y", 0.3508, 0.3644, 0.932], ["Zr", 0.316, 0.492, 0.7409], ["Y", 0.8069, 0.3163, 0.6818], ["O", 0.831, 0.0151, 0.759], ["Zr", 0.0628, 0.2915, 0.87], ["O", 0.4905, 0.9478, 0.706], ["O", 0.3481, 0.6826, 0.9628], ["O", 0.3345, 0.64, 0.708], ["Y", 0.4555, 0.1059, 0.6792], ["O", 0.5471, 0.9993, 0.8127], ["O", 0.152, 0.3346, 0.709], ["O", 0.6698, 0.8389, 0.6447], ["Y", 0.1826, 0.5514, 0.9275], ["O", 0.0096, 0.0022, 0.9642], ["O", 0.9901, 0.3959, 0.8986], ["O", 0.1795, 0.3673, 0.9608], ["O", 0.1626, 0.8166, 0.8188], ["Y", 0.5376, 0.7863, 0.8083], ["O", 0.8239, 0.1543, 0.963], ["Zr", 0.9747, 0.8106, 0.8023], ["O", 0.8347, 0.167, 0.6477], ["Zr", 0.892, 0.8462, 0.9356], ["Y", 0.555, 0.8504, 0.9356], ["O", 0.4133, 0.0354, 0.7579], ["O", 0.2977, 0.1216, 0.7114], ["O", 0.5406, 0.8365, 0.7591], ["Y", 0.0002, 0.685, 0.6774], ["Y", 0.3548, 0.0362, 0.8057], ["O", 0.9908, 0.5005, 0.6469], ["Y", 0.8262, 0.3062, 0.9326], ["O", 0.3991, 0.0903, 0.8534], ["Y", 0.6391, 0.1467, 0.8514], ["Y", 0.4708, 0.1374, 0.9342], ["Y", 0.166, 0.02, 0.8744], ["Y", 0.1258, 0.5921, 0.8123], ["O", 0.3198, 0.6564, 0.6447], ["O", 0.0004, 0.4986, 0.9611], ["O", 0.8495, 0.6802, 0.9631], ["Zr", 0.828, 0.9457, 0.8678], ["O", 0.5028, 0.509, 0.6469], ["O", 0.6663, 0.3617, 0.8378], ["O", 0.1667, 0.8329, 0.6474], ["O", 0.7436, 0.8642, 0.9088], ["O", 0.6535, 0.3122, 0.9617], ["Y", 0.3302, 0.8049, 0.7399], ["Y", 0.1884, 0.1873, 0.6782], ["O", 0.0109, 0.0168, 0.6474], ["O", 0.6788, 0.4544, 0.7622], ["Y", 0.4666, 0.3232, 0.8643], ["O", 0.3364, 0.1821, 0.9643], ["O", 0.79, 0.5586, 0.7036], ["Zr", 0.6316, 0.5692, 0.6834], ["O", 0.1786, 0.307, 0.7648], ["O", 0.8202, 0.1411, 0.7069], ["O", 0.6181, 0.242, 0.7133], ["Y", 0.7133, 0.7743, 0.7512], ["O", 0.6377, 0.1641, 0.9029], ["Y", 0.2872, 0.3803, 0.8098], ["O", 0.3899, 0.7239, 0.9028], ["O", 0.4919, 0.9856, 0.9635], ["O", 0.2114, 0.5988, 0.7666], ["Y", 0.4892, 0.7994, 0.6742]]}, "structure_after_r2scan": {"lattice_angstrom": [[9.228, 5.328, 0.0], [-9.228, 5.328, 0.0], [0.0, 0.0, 44.925]], "sites_fractional": [["Si", 0.9963, 0.5, 0.6097], ["Si", 0.1667, 0.8338, 0.6112], ["Si", 0.0016, 0.0017, 0.6104], ["Si", 0.1658, 0.333, 0.6092], ["Si", 0.3287, 0.6637, 0.6083], ["Si", 0.333, 0.1661, 0.61], ["Si", 0.4982, 0.5005, 0.6105], ["Si", 0.666, 0.8336, 0.6084], ["Si", 0.4984, 0.9962, 0.6096], ["Si", 0.6608, 0.3286, 0.6118], ["Si", 0.828, 0.6661, 0.6112], ["Si", 0.8322, 0.1664, 0.6106], ["C", 0.1632, 0.6661, 0.5958], ["C", 0.3327, 0.9995, 0.5963], ["C", 0.1668, 0.1666, 0.596], ["C", 0.3322, 0.4987, 0.5957], ["C", 0.4976, 0.8307, 0.5953], ["C", 0.4988, 0.3336, 0.5968], ["C", 0.6646, 0.666, 0.5959], ["C", 0.8343, 0.0012, 0.5962], ["C", 0.6652, 0.1654, 0.5966], ["C", 0.8281, 0.4982, 0.5973], ["C", 0.9979, 0.8325, 0.5973], ["C", 0.9984, 0.3336, 0.5964], ["Si", 0.1657, 0.6666, 0.554], ["Si", 0.3331, 0.9998, 0.5542], ["Si", 0.1667, 0.1665, 0.554], ["Si", 0.3334, 0.4996, 0.5538], ["Si", 0.4994, 0.8328, 0.5536], ["Si", 0.5, 0.3334, 0.5544], ["Si", 0.6664, 0.6662, 0.554], ["Si", 0.8339, 0.0005, 0.5541], ["Si", 0.6665, 0.1667, 0.5544], ["Si", 0.8319, 0.4994, 0.5546], ["Si", 0.9994, 0.833, 0.5546], ["Si", 0.9995, 0.3333, 0.5541], ["C", 0.1667, 0.5, 0.5401], ["C", 0.3333, 0.8333, 0.5401], ["C", 0.1667, 1.0, 0.5401], ["C", 0.3333, 0.3333, 0.5401], ["C", 0.5, 0.6667, 0.5401], ["C", 0.5, 0.1667, 0.5401], ["C", 0.6667, 0.5, 0.5401], ["C", 0.8333, 0.8333, 0.5401], ["C", 0.6667, 1.0, 0.5401], ["C", 0.8333, 0.3333, 0.5401], ["C", 0.0, 0.6667, 0.5401], ["C", 0.0, 0.1667, 0.5401], ["Si", 0.1667, 0.5, 0.4979], ["Si", 0.3333, 0.8333, 0.4979], ["Si", 0.1667, 1.0, 0.4979], ["Si", 0.3333, 0.3333, 0.4979], ["Si", 0.5, 0.6667, 0.4979], ["Si", 0.5, 0.1667, 0.4979], ["Si", 0.6667, 0.5, 0.4979], ["Si", 0.8333, 0.8333, 0.4979], ["Si", 0.6667, 1.0, 0.4979], ["Si", 0.8333, 0.3333, 0.4979], ["Si", 0.0, 0.6667, 0.4979], ["Si", 0.0, 0.1667, 0.4979], ["C", 0.1667, 0.6667, 0.4839], ["C", 0.3333, 0.0, 0.4839], ["C", 0.1667, 0.1667, 0.4839], ["C", 0.3333, 0.5, 0.4839], ["C", 0.5, 0.8333, 0.4839], ["C", 0.5, 0.3333, 0.4839], ["C", 0.6667, 0.6667, 0.4839], ["C", 0.8333, 0.0, 0.4839], ["C", 0.6667, 0.1667, 0.4839], ["C", 0.8333, 0.5, 0.4839], ["C", 0.0, 0.8333, 0.4839], ["C", 0.0, 0.3333, 0.4839], ["Si", 0.1667, 0.6667, 0.4419], ["Si", 0.3333, 0.0, 0.4419], ["Si", 0.1667, 0.1667, 0.4419], ["Si", 0.3333, 0.5, 0.4419], ["Si", 0.5, 0.8333, 0.4419], ["Si", 0.5, 0.3333, 0.4419], ["Si", 0.6667, 0.6667, 0.4419], ["Si", 0.8333, 0.0, 0.4419], ["Si", 0.6667, 0.1667, 0.4419], ["Si", 0.8333, 0.5, 0.4419], ["Si", 0.0, 0.8333, 0.4419], ["Si", 0.0, 0.3333, 0.4419], ["C", 1.0, 0.5, 0.428], ["C", 0.1667, 0.8333, 0.428], ["C", 0.0, 0.0, 0.428], ["C", 0.1667, 0.3333, 0.428], ["C", 0.3333, 0.6667, 0.428], ["C", 0.3333, 0.1667, 0.428], ["C", 0.5, 0.5, 0.428], ["C", 0.6667, 0.8333, 0.428], ["C", 0.5, 1.0, 0.428], ["C", 0.6667, 0.3333, 0.428], ["C", 0.8333, 0.6667, 0.428], ["C", 0.8333, 0.1667, 0.428], ["Si", 1.0, 0.5, 0.3858], ["Si", 0.1667, 0.8333, 0.3858], ["Si", 0.0, 0.0, 0.3858], ["Si", 0.1667, 0.3333, 0.3858], ["Si", 0.3333, 0.6667, 0.3858], ["Si", 0.3333, 0.1667, 0.3858], ["Si", 0.5, 0.5, 0.3858], ["Si", 0.6667, 0.8333, 0.3858], ["Si", 0.5, 1.0, 0.3858], ["Si", 0.6667, 0.3333, 0.3858], ["Si", 0.8333, 0.6667, 0.3858], ["Si", 0.8333, 0.1667, 0.3858], ["C", 0.1667, 0.6667, 0.3718], ["C", 0.3333, 0.0, 0.3718], ["C", 0.1667, 0.1667, 0.3718], ["C", 0.3333, 0.5, 0.3718], ["C", 0.5, 0.8333, 0.3718], ["C", 0.5, 0.3333, 0.3718], ["C", 0.6667, 0.6667, 0.3718], ["C", 0.8333, 0.0, 0.3718], ["C", 0.6667, 0.1667, 0.3718], ["C", 0.8333, 0.5, 0.3718], ["C", 0.0, 0.8333, 0.3718], ["C", 0.0, 0.3333, 0.3718], ["H", 0.1667, 0.6667, 0.348], ["H", 0.3333, 0.0, 0.348], ["H", 0.1667, 0.1667, 0.348], ["H", 0.3333, 0.5, 0.348], ["H", 0.5, 0.8333, 0.348], ["H", 0.5, 0.3333, 0.348], ["H", 0.6667, 0.6667, 0.348], ["H", 0.8333, 0.0, 0.348], ["H", 0.6667, 0.1667, 0.348], ["H", 0.8333, 0.5, 0.348], ["H", 0.0, 0.8333, 0.348], ["H", 0.0, 0.3333, 0.348], ["Si", 0.9973, 0.4968, 0.9977], ["Si", 0.1667, 0.8334, 0.0077], ["Si", 0.0038, 0.0048, 0.0003], ["Si", 0.1692, 0.3409, 0.9974], ["Si", 0.3405, 0.6698, 0.9987], ["Si", 0.3331, 0.1727, 0.0004], ["Si", 0.5028, 0.5015, 0.9993], ["Si", 0.6734, 0.832, 0.0006], ["Si", 0.5011, 0.9961, 0.0007], ["Si", 0.6638, 0.3292, 0.9985], ["Si", 0.8332, 0.6646, 0.9992], ["Si", 0.8326, 0.1618, 0.9994], ["C", 0.1673, 0.6651, 0.0125], ["C", 0.3344, 0.0019, 0.0137], ["C", 0.1677, 0.1722, 0.0135], ["C", 0.3352, 0.5025, 0.0135], ["C", 0.5041, 0.833, 0.0141], ["C", 0.502, 0.3339, 0.014], ["C", 0.6694, 0.6653, 0.0144], ["C", 0.8365, 0.0001, 0.0147], ["C", 0.6661, 0.1648, 0.0137], ["C", 0.8326, 0.4975, 0.0124], ["C", 0.0001, 0.8338, 0.0142], ["C", 0.9999, 0.3333, 0.0127], ["Si", 0.1664, 0.6652, 0.0562], ["Si", 0.334, 0.0011, 0.0568], ["Si", 0.1667, 0.1689, 0.0556], ["Si", 0.3338, 0.5004, 0.0553], ["Si", 0.5014, 0.8329, 0.0559], ["Si", 0.5007, 0.334, 0.0557], ["Si", 0.6667, 0.6657, 0.0559], ["Si", 0.834, 0.0005, 0.0561], ["Si", 0.6669, 0.1664, 0.0556], ["Si", 0.8322, 0.4985, 0.0551], ["Si", 0.9991, 0.8333, 0.0568], ["Si", 0.9998, 0.333, 0.0551], ["C", 0.1667, 0.5, 0.0699], ["C", 0.3333, 0.8333, 0.0699], ["C", 0.1667, 1.0, 0.0699], ["C", 0.3333, 0.3333, 0.0699], ["C", 0.5, 0.6667, 0.0699], ["C", 0.5, 0.1667, 0.0699], ["C", 0.6667, 0.5, 0.0699], ["C", 0.8333, 0.8333, 0.0699], ["C", 0.6667, 1.0, 0.0699], ["C", 0.8333, 0.3333, 0.0699], ["C", 0.0, 0.6667, 0.0699], ["C", 0.0, 0.1667, 0.0699], ["Si", 0.1667, 0.5, 0.1121], ["Si", 0.3333, 0.8333, 0.1121], ["Si", 0.1667, 1.0, 0.1121], ["Si", 0.3333, 0.3333, 0.1121], ["Si", 0.5, 0.6667, 0.1121], ["Si", 0.5, 0.1667, 0.1121], ["Si", 0.6667, 0.5, 0.1121], ["Si", 0.8333, 0.8333, 0.1121], ["Si", 0.6667, 1.0, 0.1121], ["Si", 0.8333, 0.3333, 0.1121], ["Si", 0.0, 0.6667, 0.1121], ["Si", 0.0, 0.1667, 0.1121], ["C", 0.1667, 0.6667, 0.1261], ["C", 0.3333, 0.0, 0.1261], ["C", 0.1667, 0.1667, 0.1261], ["C", 0.3333, 0.5, 0.1261], ["C", 0.5, 0.8333, 0.1261], ["C", 0.5, 0.3333, 0.1261], ["C", 0.6667, 0.6667, 0.1261], ["C", 0.8333, 0.0, 0.1261], ["C", 0.6667, 0.1667, 0.1261], ["C", 0.8333, 0.5, 0.1261], ["C", 0.0, 0.8333, 0.1261], ["C", 0.0, 0.3333, 0.1261], ["Si", 0.1667, 0.6667, 0.1682], ["Si", 0.3333, 0.0, 0.1682], ["Si", 0.1667, 0.1667, 0.1682], ["Si", 0.3333, 0.5, 0.1682], ["Si", 0.5, 0.8333, 0.1682], ["Si", 0.5, 0.3333, 0.1682], ["Si", 0.6667, 0.6667, 0.1682], ["Si", 0.8333, 0.0, 0.1682], ["Si", 0.6667, 0.1667, 0.1682], ["Si", 0.8333, 0.5, 0.1682], ["Si", 0.0, 0.8333, 0.1682], ["Si", 0.0, 0.3333, 0.1682], ["C", 1.0, 0.5, 0.182], ["C", 0.1667, 0.8333, 0.182], ["C", 0.0, 0.0, 0.182], ["C", 0.1667, 0.3333, 0.182], ["C", 0.3333, 0.6667, 0.182], ["C", 0.3333, 0.1667, 0.182], ["C", 0.5, 0.5, 0.182], ["C", 0.6667, 0.8333, 0.182], ["C", 0.5, 1.0, 0.182], ["C", 0.6667, 0.3333, 0.182], ["C", 0.8333, 0.6667, 0.182], ["C", 0.8333, 0.1667, 0.182], ["Si", 1.0, 0.5, 0.2242], ["Si", 0.1667, 0.8333, 0.2242], ["Si", 0.0, 0.0, 0.2242], ["Si", 0.1667, 0.3333, 0.2242], ["Si", 0.3333, 0.6667, 0.2242], ["Si", 0.3333, 0.1667, 0.2242], ["Si", 0.5, 0.5, 0.2242], ["Si", 0.6667, 0.8333, 0.2242], ["Si", 0.5, 1.0, 0.2242], ["Si", 0.6667, 0.3333, 0.2242], ["Si", 0.8333, 0.6667, 0.2242], ["Si", 0.8333, 0.1667, 0.2242], ["C", 0.1667, 0.6667, 0.2382], ["C", 0.3333, 0.0, 0.2382], ["C", 0.1667, 0.1667, 0.2382], ["C", 0.3333, 0.5, 0.2382], ["C", 0.5, 0.8333, 0.2382], ["C", 0.5, 0.3333, 0.2382], ["C", 0.6667, 0.6667, 0.2382], ["C", 0.8333, 0.0, 0.2382], ["C", 0.6667, 0.1667, 0.2382], ["C", 0.8333, 0.5, 0.2382], ["C", 0.0, 0.8333, 0.2382], ["C", 0.0, 0.3333, 0.2382], ["H", 0.1667, 0.6667, 0.262], ["H", 0.3333, 0.0, 0.262], ["H", 0.1667, 0.1667, 0.262], ["H", 0.3333, 0.5, 0.262], ["H", 0.5, 0.8333, 0.262], ["H", 0.5, 0.3333, 0.262], ["H", 0.6667, 0.6667, 0.262], ["H", 0.8333, 0.0, 0.262], ["H", 0.6667, 0.1667, 0.262], ["H", 0.8333, 0.5, 0.262], ["H", 0.0, 0.8333, 0.262], ["H", 0.0, 0.3333, 0.262], ["O", 0.3522, 0.1901, 0.9045], ["O", 0.5041, 0.4993, 0.9637], ["O", 0.0869, 0.3767, 0.8292], ["O", 0.0121, 0.0302, 0.7102], ["Zr", 0.9823, 0.2066, 0.7422], ["O", 0.2498, 0.4386, 0.8948], ["O", 0.689, 0.8312, 0.9648], ["Y", 0.8353, 0.9886, 0.6762], ["O", 0.4616, 0.5542, 0.7736], ["O", 0.9951, 0.4998, 0.7036], ["Zr", 0.4484, 0.6176, 0.8727], ["O", 0.4975, 0.9837, 0.646], ["O", 0.9089, 0.5855, 0.8001], ["O", 0.1678, 0.3344, 0.6458], ["Zr", 0.6586, 0.4845, 0.8064], ["O", 0.2369, 0.2439, 0.8499], ["O", 0.9708, 0.9026, 0.8418], ["Y", 0.1648, 0.494, 0.6759], ["O", 0.0195, 0.097, 0.8895], ["O", 0.0324, 0.8516, 0.9078], ["O", 0.146, 0.8095, 0.7177], ["Y", 0.6531, 0.0773, 0.745], ["O", 0.62, 0.8087, 0.8541], ["O", 0.518, 0.5026, 0.8954], ["O", 0.8396, 0.1251, 0.8551], ["O", 0.1465, 0.0028, 0.7808], ["O", 0.6489, 0.3129, 0.6488], ["O", 0.4461, 0.2849, 0.7961], ["O", 0.3396, 0.6214, 0.832], ["O", 0.5121, 0.5078, 0.8346], ["Y", 0.8959, 0.5276, 0.7468], ["O", 0.47, 0.4576, 0.7144], ["O", 0.9334, 0.7788, 0.7546], ["O", 0.7414, 0.7214, 0.7995], ["O", 0.6703, 0.7671, 0.7001], ["Y", 0.4785, 0.2814, 0.7454], ["O", 0.3341, 0.1652, 0.6467], ["O", 0.8753, 0.303, 0.7565], ["O", 0.8171, 0.6633, 0.6483], ["Zr", 0.1197, 0.9632, 0.737], ["Y", 0.3511, 0.3627, 0.932], ["Zr", 0.3179, 0.4941, 0.7406], ["Y", 0.8089, 0.315, 0.6809], ["O", 0.8383, 0.0125, 0.7581], ["Zr", 0.0642, 0.2891, 0.8697], ["O", 0.4933, 0.9517, 0.7061], ["O", 0.3459, 0.6832, 0.9626], ["O", 0.3334, 0.643, 0.7082], ["Y", 0.4577, 0.1095, 0.6792], ["O", 0.5405, 0.9867, 0.814], ["O", 0.1523, 0.3358, 0.7088], ["O", 0.6683, 0.8383, 0.6448], ["Y", 0.186, 0.551, 0.9282], ["O", 0.0087, 0.9998, 0.9643], ["O", 0.9887, 0.3891, 0.8987], ["O", 0.1791, 0.3637, 0.9608], ["O", 0.169, 0.8108, 0.8147], ["Y", 0.5366, 0.7744, 0.8078], ["O", 0.8231, 0.1493, 0.9634], ["Zr", 0.9804, 0.8104, 0.8017], ["O", 0.8343, 0.1665, 0.6474], ["Zr", 0.8901, 0.8435, 0.9361], ["Y", 0.5683, 0.8744, 0.9327], ["O", 0.4271, 0.0431, 0.7585], ["O", 0.301, 0.1273, 0.7119], ["O", 0.5462, 0.8382, 0.7588], ["Y", 0.001, 0.6881, 0.6773], ["Y", 0.3586, 0.0357, 0.8056], ["O", 0.9911, 0.5009, 0.6469], ["Y", 0.828, 0.2986, 0.933], ["O", 0.3964, 0.0834, 0.8539], ["Y", 0.6314, 0.1258, 0.8527], ["Y", 0.472, 0.1361, 0.9355], ["Y", 0.1696, 0.0203, 0.8755], ["Y", 0.1233, 0.5841, 0.8116], ["O", 0.3202, 0.6566, 0.6448], ["O", 0.999, 0.4933, 0.961], ["O", 0.8493, 0.6786, 0.9633], ["Zr", 0.8323, 0.9424, 0.8666], ["O", 0.5018, 0.5087, 0.6472], ["O", 0.6659, 0.3482, 0.839], ["O", 0.1669, 0.8317, 0.6474], ["O", 0.7489, 0.8644, 0.9077], ["O", 0.6567, 0.3108, 0.9615], ["Y", 0.3345, 0.8092, 0.7406], ["Y", 0.1885, 0.1876, 0.6777], ["O", 0.0105, 0.0156, 0.6473], ["O", 0.6804, 0.4582, 0.7627], ["Y", 0.4688, 0.3206, 0.8637], ["O", 0.3349, 0.1786, 0.9644], ["O", 0.7949, 0.576, 0.7052], ["Zr", 0.6343, 0.5743, 0.6832], ["O", 0.185, 0.3074, 0.7645], ["O", 0.8245, 0.1439, 0.7068], ["O", 0.6237, 0.2489, 0.713], ["Y", 0.7154, 0.7686, 0.7509], ["O", 0.6314, 0.1186, 0.9065], ["Y", 0.2932, 0.3811, 0.8098], ["O", 0.3958, 0.7254, 0.9028], ["O", 0.4863, 0.9827, 0.9643], ["O", 0.2103, 0.5989, 0.7662], ["Y", 0.4884, 0.8015, 0.6741]]}, "definitions": "The barrier for holes is the channel's valence edge less the insulator's, and that for electrons is the insulator's conduction edge less the channel's. By our own rule, the glass's valence edge passes over one filled level for every 20 anions, which in oxides usually puts it 0.2 to 0.7 eV under the highest, and with nitrogen can put it further. Its conduction edge passes over up to as many empty levels that are spread over fewer than ten atoms.", "notes_on_the_results": {"caveats": ["Half or more of this design's stacks partly crystallised, so its mean barriers aren't those of a wholly amorphous insulator."]}, "run_times": ["r²SCAN and HSE06 on the channel's crystal (8 atoms): 8 s on 16 vCPUs (Intel Xeon).", "melt, quench and vibrations of the glass with PET-MAD, 6 runs (98 atoms): 1,967 to 2,085 s each on 4 vCPUs (AMD EPYC).", "r²SCAN relaxation of the glass in the DFT code, 6 runs (98 atoms): 103 to 769 s each on 16 vCPUs (AMD EPYC, Intel Xeon).", "levels of the glass in the DFT code, once with HSE06 and twice with dielectric-dependent PBE0, 6 runs (98 atoms): 238 to 758 s each on 16 vCPUs (AMD EPYC, Intel Xeon).", "melt and quench of the insulator on the channel with PET-MAD, 10 runs (270 atoms): 672 to 1,290 s each on 16 vCPUs (AMD EPYC, Intel Xeon).", "r²SCAN relaxation of the stack in the DFT code, 10 runs (366 atoms): 202 to 340 s each on 16 vCPUs (Intel Xeon)."]}